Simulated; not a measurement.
{"material": "A free film of antipolar orthorhombic (Pbca) ZrO2 with (100) faces, 6 layers of cations thick, at its crystal's own lattice, with 4 × (H2O taken up) on each face of the cell", "series": ["A free film of ZrO2 with faces that come from the fluorite cube's {100}, 6 layers of cations thick, at its crystal's own lattice, with 4 × (H2O taken up) on each face of the cell. What changes is the phase and its face.", "A free film of antipolar orthorhombic (Pbca) ZrO2 with (100) faces, 6 layers of cations thick, at its crystal's own lattice, with both faces ended alike. What changes is the ending.", "A free film of a compound in the phase antipolar orthorhombic (Pbca) with (100) faces, 6 layers of cations thick, at its crystal's own lattice, with 4 × (H2O taken up) on each face of the cell. What changes is the compound.", "A free film of antipolar orthorhombic (Pbca) ZrO2 with (100) faces, 6 layers of cations thick, at its crystal's own lattice, with n × (H2O taken up) on each face of the cell. What changes is the number n."], "method": "Plane-wave PAW DFT in VASP 6.6.1, with static nuclei and a 600 eV cutoff, on a neutral periodic film of Zr12O32H16 with 14 Å of vacuum and a dipole correction. It was cut from the crystal's r²SCAN+rVV10 structure (indexed on a cell of 10.068, 5.263 and 5.085 Å at 90.0°, 90.0° and 90.0°), with a face of 5.085 × 5.263 Å at 90.0°. Energies are on a 2×2 k-mesh that is shifted off Γ. Levels are on a 2×2 one with Γ, which can miss a band's edge, and so are HSE06's energies, as differences from r²SCAN+rVV10's. One-shot HSE06 is HSE06's energy and levels on r²SCAN+rVV10's orbitals, without self-consistency. There is no vibrational energy, substrate or electrode. The learned potential PET-MAD, with an electrostatic term of ours, relaxed 788 arrangements of a face on 1 cut of the crystal, with the inside held, and then 48 whole films. With its steps, r²SCAN+rVV10 relaxed 5 structures, and this is the lowest that keeps the phase. The others ended +0.00, +0.00, +0.01 and +0.04 eV from it. No larger cell was searched, and no other phase unless the film fell into it. Every atom was free, with no symmetry. The other functionals' values are single points on that structure and on its crystal's. By our own marks, a film keeps its phase if at most a twentieth of its middle layers' bonds break, as few are new, and as vectors they lie within 0.35 Å of the crystal's on average. A bond that moves by over 1.2 Å counts as broken.", "known_errors": ["r²SCAN+rVV10's adsorption energies of water, with no vibrations, against 10 heats measured on oxides' powders: 39% off on average (our mark is 25%), and 10 are too large in size; the changes between them are 59% off (mark 50%), and 26 of 33 go the right way. This missed our marks.", "r²SCAN+rVV10's adsorption energies of water and ammonia, with no vibrations, against 6 from thermal desorption off single faces of TiO2 and MgO: 24% off on average (our mark is 25%), and 5 are too large in size; the changes between them are 40% off (mark 50%), and 6 of 6 go the right way. This met our marks.", "r²SCAN+rVV10's surface energies with water, against 7 measured on powders: 62% off on average (our mark is 25%), and 0 are too large in size; the changes between them are 92% off (mark 50%), and 13 of 17 go the right way. This missed our marks.", "The crystals' ionisation energies in HSE06, one-shot or self-consistent, against 9 from photoemission on oxides and GaN: 7% off on average (our mark is 10%), and 3 are too large in size; the changes between them are 71% off (mark 50%), and 24 of 27 go the right way. This missed our marks.", "A search with twice the effort, from another seed, found a lower form, by over 0.02 J/m², in 3 of 34 films with an ending or moved ions that keep their phase. The largest gain was 0.09 J/m², or 8% of their mean surface energy.", "The records give the forms so found, but a film with no such start may have missed as much.", "With hydrogen on the faces, the levels depend on which of several nearly tied arrangements is lowest. In 33 of our first 94 watered films with several forms, those within 0.1 eV of each other differed by over 0.5 eV in the vacuum's step, and by up to 1.9 eV, or 30% of an ionisation energy.", "In PBEsol, Quantum ESPRESSO's energies for each area differ from VASP's by 1.1% on average, in 82 of our bare films.", "On average over the 319 of our bare ZrO2 films that had both, one-shot HSE06 differs from self-consistent HSE06 by 0.2% in the energy for each area, +0.05 eV (+0.6%) in the ionisation energy and +0.12 eV (+2.4%) in the gap."], "doubts": ["Some of these results are doubtful; see the notes after them."], "thickness_at_the_crystal's_density_nm": 1.51, "r²SCAN+rVV10_phase": "Of the 40 bonds that its middle has as cut, it has broken 0, and it has made 0 new. As vectors they lie 0.01 Å from the crystal's. The coordination there is 6.8. So it keeps its phase.", "energies": {"about": "The film's energy over that of its crystal and the gases, for the area of its two faces, so it's their mean. The cell takes up 8 H2O, as free molecules at 0 K.", "surface_energy_J_per_m2": {"r²SCAN+rVV10": -0.992, "r²SCAN": -0.894, "PBEsol": -1.045, "LDA": -1.765, "one-shot HSE06": -0.63, "HSE06": -0.644}, "the_compound's_usual_phase": "monoclinic (P2₁/c)", "the_film's_energy_over_that_phase's_crystal_and_the_gases_meV_per_cation": {"r²SCAN+rVV10": -255.0, "r²SCAN": -209.2, "PBEsol": -250.0, "LDA": -465.0, "one-shot HSE06": -121.0, "HSE06": -124.1}, "its_own_crystal's_part_of_that_meV_per_cation": {"r²SCAN+rVV10": 21.0, "r²SCAN": 39.8, "PBEsol": 41.0, "LDA": 26.4, "one-shot HSE06": 54.5, "HSE06": 55.1}, "coverage": "14.95 × (H2O taken up) per nm²", "energy_of_the_change_from_the_bare_film_eV": {"for": "each (H2O taken up)", "r²SCAN+rVV10": -1.298, "r²SCAN": -1.158, "PBEsol": -1.157, "LDA": -1.551, "one-shot HSE06": -0.996, "HSE06": -1.0, "methods_agree_on_the_sign": "yes"}}, "r²SCAN+rVV10_stress": {"about": "The film's stress beyond its crystal's, as the mean of its two faces. It's positive where a face would shrink, and x is along the cell's first axis.", "surface_stress_N_per_m": {"xx": -2.43, "yy": -2.1, "xy": 0.0}}, "levels_eV": {"the_top's_vacuum_over_the_bottom's": {"r²SCAN+rVV10": -0.01, "r²SCAN": -0.01, "PBEsol": -0.01, "LDA": -0.01, "HSE06": -0.01}, "about_the_edges": "Against the vacuum beside each face. The film's own edges are its last filled and first empty levels, wherever in the film they lie. The crystal's edges are those of the bulk, placed by the mean potential at the middle layers' cations, so they leave out surface states and confinement.", "the_film's_own_edges": {"r²SCAN+rVV10": {"top": {"ionisation_energy": 7.76, "electron_affinity": 3.46}, "bottom": {"ionisation_energy": 7.77, "electron_affinity": 3.48}, "gap": 4.3}, "one-shot HSE06": {"top": {"ionisation_energy": 8.7, "electron_affinity": 3.0}, "bottom": {"ionisation_energy": 8.71, "electron_affinity": 3.01}, "gap": 5.7}, "HSE06": {"top": {"ionisation_energy": 8.69, "electron_affinity": 3.17}, "bottom": {"ionisation_energy": 8.7, "electron_affinity": 3.18}, "gap": 5.52}}, "the_crystal's_edges": {"r²SCAN+rVV10": {"top": {"ionisation_energy": 7.93, "electron_affinity": 3.58}, "bottom": {"ionisation_energy": 7.94, "electron_affinity": 3.59}, "gap": 4.35}, "one-shot HSE06": {"top": {"ionisation_energy": 8.69, "electron_affinity": 3.11}, "bottom": {"ionisation_energy": 8.7, "electron_affinity": 3.12}, "gap": 5.57}, "HSE06": {"top": {"ionisation_energy": 8.78, "electron_affinity": 3.29}, "bottom": {"ionisation_energy": 8.79, "electron_affinity": 3.3}, "gap": 5.48}}, "change_in_the_crystal's_ionisation_energy_from_the_bare_film_as_the_faces'_mean": {"r²SCAN+rVV10": 0.17, "one-shot HSE06": 0.17, "HSE06": 0.25, "methods_agree_on_the_sign": "yes"}}, "r²SCAN+rVV10_structure": {"about": "Coordinations are Hoppe's effective ones, with their weighted bond lengths. An anion's charge is Bader's, with its hydrogens'. A face's anions are those down to 1.2 Å under its outer layer of cations.", "space_group_within_0.05_A": "P2_1/c", "its_cut_leaves_two_like_faces": true, "the_crystal": {"coordination": 6.8, "bond_A": 2.151, "bader_charge_e": 2.68, "anions": ["8 O on 3 cations at 2.12 Å, -1.33 e", "8 O on 4 cations at 2.19 Å, -1.35 e"]}, "layers_of_cations_from_the_top": {"coordination": [6.8, 6.8, 6.8, 6.8, 6.8, 6.8], "bond_A": [2.14, 2.151, 2.15, 2.15, 2.151, 2.14], "bader_charge_e": [2.69, 2.68, 2.68, 2.68, 2.68, 2.69]}, "spacings_between_them_A": [2.318, 2.708, 2.327, 2.708, 2.318], "their_changes_from_the_crystal's_percent": [-0.3, -0.1, 0.1, -0.1, -0.3], "each_face's_anions_and_any_foreign_ones_inside": {"top": ["2 O on 4 cations at 2.18 Å, -1.35 e", "2 OH on 1 cation at 2.03 Å, -0.66 e", "2 OH on 2 cations at 2.15 Å, -0.68 e", "2 OH2 on 0 cations, -0.00 e"], "bottom": ["2 O on 4 cations at 2.18 Å, -1.35 e", "2 OH on 1 cation at 2.03 Å, -0.66 e", "2 OH on 2 cations at 2.15 Å, -0.68 e", "2 OH2 on 0 cations, -0.00 e"]}, "cell_A": [[5.085, 0.0, 0.0], [0.0, 5.263, 0.0], [0.0, 0.0, 34.3]], "fractional_positions": {"H": "0.3880 0.2337 0.7958; 0.8881 0.2668 0.7957; 0.7153 0.0961 0.7702; 0.2155 0.4038 0.7701; 0.5303 0.7903 0.7394; 0.0302 0.7087 0.7394; 0.1626 0.1138 0.7352; 0.6627 0.3850 0.7352; 0.3388 0.6131 0.2650; 0.8393 0.8840 0.2649; 0.9711 0.2892 0.2607; 0.4711 0.2078 0.2606; 0.7863 0.5932 0.2300; 0.2868 0.9012 0.2298; 0.1139 0.7300 0.2044; 0.6143 0.7628 0.2042", "O": "0.2104 0.2430 0.7849; 0.7105 0.2574 0.7848; 0.6990 0.8720 0.7338; 0.1989 0.6271 0.7338; 0.1317 0.1241 0.7069; 0.6316 0.3747 0.7069; 0.9970 0.7352 0.6534; 0.4970 0.7635 0.6534; 0.0001 0.2559 0.6403; 0.5001 0.2427 0.6403; 0.8702 0.8743 0.5853; 0.3702 0.6244 0.5853; 0.3710 0.1243 0.5617; 0.8710 0.3744 0.5617; 0.0029 0.7607 0.5066; 0.5029 0.7382 0.5066; 0.4983 0.2607 0.4935; 0.9983 0.2382 0.4934; 0.6303 0.8745 0.4384; 0.1303 0.6244 0.4384; 0.6311 0.3744 0.4148; 0.1311 0.1245 0.4148; 0.5012 0.7560 0.3598; 0.0011 0.7427 0.3598; 0.5043 0.2351 0.3467; 0.0043 0.2634 0.3467; 0.3698 0.6237 0.2932; 0.8699 0.8741 0.2931; 0.8024 0.3708 0.2663; 0.3025 0.1262 0.2662; 0.2917 0.7396 0.2153; 0.7918 0.7535 0.2151", "Zr": "0.7522 0.0295 0.6805; 0.2522 0.4692 0.6805; 0.7459 0.5315 0.6129; 0.2459 0.9672 0.6129; 0.7471 0.0327 0.5340; 0.2472 0.4660 0.5340; 0.7541 0.5329 0.4661; 0.2541 0.9662 0.4661; 0.7554 0.0317 0.3872; 0.2554 0.4674 0.3872; 0.7491 0.5294 0.3196; 0.2492 0.9691 0.3196"}}, "notes_on_the_results": {"doubts": ["The bare film that its change counts from is only metastable, 0.33 J/m² over one that has left the phase, in r²SCAN+rVV10.", "Some of its molecules are on no cation, and can turn at little cost, so its levels and the vacuum's step are those of just one of many nearly tied arrangements."]}, "run_times": ["a crystal's r²SCAN+rVV10 relaxation in VASP, with steps from PET-MAD, 2 runs (12 to 24 atoms): 274 to 554 s each on 16 vCPUs (AMD EPYC).", "a search of the faces with the learned potential PET-MAD, 5 runs (36 to 60 atoms): 247 to 615 s each on 16 vCPUs (AMD EPYC, Intel Xeon).", "a film's r²SCAN+rVV10 relaxation in VASP, with steps from PET-MAD, 9 runs (36 to 60 atoms): 351 to 1,278 s each on 16 vCPUs (AMD EPYC, Intel Xeon).", "relaxations with the learned potential PET-MAD, 7 runs (36 to 60 atoms): 42 to 71 s each on 8 vCPUs (AMD EPYC, Intel Xeon).", "a film's single points in VASP, in r²SCAN+rVV10, r²SCAN, PBEsol and the LDA, with Bader's charges by critic2, 2 runs (36 to 60 atoms): 702 to 1,101 s each on 16 vCPUs (AMD EPYC).", "a film's one-shot HSE06 single point in VASP, after one in r²SCAN+rVV10, 2 runs (36 to 60 atoms): 468 to 485 s each on 16 vCPUs (AMD EPYC).", "a film's HSE06 single point in VASP, after one in r²SCAN+rVV10, 2 runs (36 to 60 atoms): 2,006 to 3,552 s each on 32 vCPUs (AMD EPYC, Intel Xeon).", "a crystal's single points in VASP, in r²SCAN+rVV10, r²SCAN, PBEsol and the LDA, with Bader's charges by critic2 (24 atoms): 333 s on 8 vCPUs (AMD EPYC).", "a crystal's one-shot HSE06 single point in VASP, after one in r²SCAN+rVV10, 2 runs (24 atoms): 216 to 330 s each on 16 vCPUs (AMD EPYC).", "a crystal's HSE06 single point in VASP, after one in r²SCAN+rVV10, 3 runs (12 to 24 atoms): 1,148 to 4,087 s each on 32 vCPUs (AMD EPYC).", "a crystal's single points in VASP, in r²SCAN+rVV10, r²SCAN, PBEsol and the LDA, with Bader's charges by critic2, 2 runs (12 to 24 atoms): 179 to 523 s each on 16 vCPUs (AMD EPYC).", "a crystal's one-shot HSE06 single point in VASP, after one in r²SCAN+rVV10 (12 atoms): 197 s on 8 vCPUs (AMD EPYC).", "a molecule's r²SCAN+rVV10 relaxation in VASP, and its single points in the other functionals (3 atoms): 457 s on 16 vCPUs (AMD EPYC)."]}